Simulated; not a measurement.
{"formula": "C10H8CdN6S2", "space_group": "Cmce", "property": "point defect", "of": {"defect": "P on N's site", "site": ["N", "16g", 0.1687, 0.0772, 0.1501]}, "method": {"name": "r²SCAN+rVV10 supercell at one k-point, searched from several starting structures in PBEsol, corrected for its size, and set against HSE06's band edges", "program": "VASP 6.6.1, with our DFT code for the band edges and the permittivity, and pydefect 0.10.1 for the correction"}, "notes": ["Charges from +2 to −2 were calculated, in a supercell of 108 atoms whose images lie 10.0 Å apart. There, at one mean-value k-point, away from Γ, VASP relaxed 16 defect structures with PBEsol, and then, with r²SCAN+rVV10, the best at each charge that the defect held. A relaxation stops, often at its first step in the second functional, once it is predicted to gain under 4 meV more in the first or 8 meV in the second, and that gain is counted. One that runs out of steps may have up to 50 meV left. The size correction (after Kumagai and Oba) uses a static permittivity of 3.8 to 5.2 by axis. Of two sites it is on the one that is lowest at a charge of 0, by 0.24 eV in PBEsol. Its other charges were started only there, and on another site its levels may differ.", "The remaining notes are on the crystal's structure and ground state.", "The gap in r²SCAN+rVV10 is typically 20 to 30% too narrow, by our tests."], "caution": "Some of these results are doubtful; see the notes after them.", "values": {"host_band_gap_eV": 3.15, "stable_charges": [0], "transition_levels": [], "formation_energy_with_fermi_level_at_valence_band_top_eV": {"0": 2.78, "-1": 6.2}, "formation_energy_with_fermi_level_in_mid_gap_eV": 2.78, "growth_for_these_energies": {"chemical_potentials_from_elements_at_0_K_eV": {"P": -1.57, "N": -0.09}, "in_equilibrium_with": ["the phases into which the crystal would decompose, in its place", "elemental C", "solid C₃H₆N₆", "solid (NH₄)₂S₅ from the Materials Project", "solid (NH₄)₂S from OQMD", "solid PN₃H₆S from the Materials Project"]}}, "structure": {"cell": {"a": 9.979, "b": 14.988, "c": 8.576}, "sites": [["Cd", "4a", 0, 0, 0], ["C", "8e", 0.25, 0.0363, 0.25], ["C", "8e", 0.25, 0.2147, 0.25], ["C", "8f", 0, 0.1217, 0.6983], ["C", "16g", 0.1719, 0.1665, 0.1468], ["N", "8f", 0, 0.1167, 0.8363], ["N", "16g", 0.1687, 0.0772, 0.1501], ["H", "8e", 0.25, 0.2868, 0.25], ["H", "8e", 0.25, 0.4639, 0.25], ["H", "16g", 0.1102, 0.1991, 0.0596], ["S", "8f", 0, 0.1307, 0.5114]], "relaxed_in": "r²SCAN+rVV10", "starting_structure": "a measured one from the Crystallography Open Database"}, "ground_state": {"method": "r²SCAN+rVV10", "program": "our DFT code", "energy_above_hull_meV_per_atom": 245, "magnetic_order": "none"}, "notes_on_the_results": {"notes": ["Aligned by the mean electrostatic potential, HSE06's valence-band top lies 0.41 eV below r²SCAN+rVV10's, and its conduction-band bottom 0.47 eV above r²SCAN+rVV10's, whose gap is 2.28 eV with the supercell's settings. Unless it is said below, a deep level stays put while those edges move, so its depth changes by that edge's shift.", "The defect is neutral at every Fermi level, with no level in the gap. No negative state was found to be stable in the gap (though the crossing (0/−1) lies only 0.27 eV inside the conduction band).", "At a charge of 0, it has 2 C at 1.72 Å, where N had 2 C at 1.33 Å, and lies 0.3 Å off the site, and 2 H atoms have moved 0.6 to 0.8 Å away from the defect's site.", "By these energies the crystal can't form from H₂ and N₂ at 1000 K and 1 bar (−0.71 eV for H and −1.03 eV for N), so, of the growths that its competing phases allow, the one that needs the least of those gases is taken, whether or not it is the best. These energies put the crystal 245 meV per atom above its competing phases of other formulas, so it is taken as level with them, which narrows the chemical potentials' range or fixes them.", "No growth is in equilibrium with so unstable a crystal. Its own atoms' chemical potentials are on average 0.24 eV higher than those that are used, and one element's may be many times that, which would shift the formation energies, but not the levels.", "At a charge of −1, where it isn't stable, the last carriers may be the band's own, which only so small a cell holds near the defect. An electron that might trap itself beside it wasn't sought. Only the nearest neighbours are listed, so longer bonds may be left out. HSE06 often makes so wide a gap too narrow, by a few tenths of an eV or, in the widest, by over 2 eV, so levels may lie further from one edge or both than is given, and one just inside the true gap may be missed. The edges' error also passes into the formation energies of charged states, and of those with a shallow or localised carrier.", "The remaining notes are on the crystal's structure and ground state.", "Its volume ends 6% smaller than in the measured structure from which it began. The calculation leaves out thermal and zero-point expansion."], "on_the_method": {"known_error": "This sort of defect wasn't checked systematically, but donors' levels deeper than 0.1 eV were 0.4 eV from measured ones on average, and anion vacancies' 0.6 eV; formation energies were 0.5 eV off for Schottky and Frenkel pairs, nearly all in halides, and a like calculation of neutral oxygen vacancies was 0.8 eV off."}}, "run_times": {"this_property": ["Our DFT code, r²SCAN single point (54 atoms, 16 k-points): 23 s on 4 vCPUs (AMD EPYC).", "Our DFT code, r²SCAN single point (54 atoms, 72 k-points): 13 s on 16 vCPUs (AMD EPYC).", "Our DFT code, r²SCAN single point with band energies, 3 runs (54 atoms, 16 k-points): from 12 s (bands at 14 k-points) to 21 s (bands at 59 k-points) on 16 vCPUs (AMD EPYC), summing to 50 s.", "Our DFT code, HSE06 single point with band energies (54 atoms, 3×3×3 k-mesh, bands at 4 k-points): 5.0 min on 32 vCPUs (Intel Xeon).", "Our DFT code, r²SCAN single point with band energies (54 atoms, 36 k-points, bands at 4 k-points): 11 s on 16 vCPUs (AMD EPYC).", "Our DFT code, r²SCAN DFPT Γ-point phonons, permittivity and Born charges with their ground state (54 atoms, 36 k-points, further k-points of its own for the field's response): 1.7 min on 16 vCPUs (AMD EPYC).", "pydefect, finite-size charge corrections, 14 runs: 2 to 3 s each on 4 vCPUs (AMD EPYC), summing to 39 s.", "Its runs, timed or not, include those on the perfect crystal, and any on an element, but not those behind its hull of competing phases."]}}